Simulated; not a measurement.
{"formula": "SrIrZn3", "space_group": "P4/nmm", "property": "optical response and colour of a metal", "method": {"name": "r²SCAN", "program": "dft", "known_error": "In our tests on 21 metals, its reflectance near 633 nm missed the measured one by 4 percentage points in the median, but by 19 to 28 in copper, TiN and AuAl₂, and in an earlier test by 38 in VN."}, "notes": ["The spectrum is that of independent particles, without local fields or spin–orbit coupling. The free electrons' damping isn't calculated, but taken as 0.1 eV. The transitions between bands are smeared by 0.1 eV, and their lifetimes, which would smooth peaks and dips, are left out.", "A reflectance is a flat surface's at normal incidence, and the colour is that of its mirror reflection in daylight. They and ε are means over polarisations. The film is free-standing and has that mean ε, and the sunlight is AM1.5G. The sphere is far smaller than the wavelength, and a value for a range is a mean over photon energy.", "The lowest plasmon is taken as the first energy at which ε₁ rises through zero with an ε₂ under 2, or under 5 if that zero is sharp. The strongest peak of energy loss can lie far higher. Over 8 eV ε₁ often grazes zero, so the plasmon can be many eV wide, and another zero could have counted. Its energy hasn't been tested against measurement."], "values": {"unscreened_plasma_energy_of_free_electrons_eV": 3.86, "least_unscreened_plasma_energy_over_polarisations_eV": 3.43, "polarisation_of_plasmon_and_onset": "across c", "lowest_plasmon_eV": 12.44, "interband_onset_eV": null, "reflectance_percent": {"450 nm": 48, "550 nm": 56, "633 nm": 54, "650 nm": 54}, "permittivity_at_633_nm": {"ε1": 2.5, "ε2": 20}, "interband_ε2": {"0.5 eV": 23, "0.75 eV": 6.6, "1 eV": 6.0, "1.25 eV": 9.2, "1.5 eV": 17, "2 eV": 19, "3 eV": 7.8, "5 eV": 6.4}, "colour_CIELAB": {"L*": 79, "a*": -4, "b*": 6, "C*": 7}, "sunlight_absorbed_by_an_opaque_piece_percent": 49, "daylight_through_a_10_nm_film_percent": 23, "width_of_hyperbolic_range_eV": 0.0, "absorption_of_a_small_sphere_in_water_um2_per_um3": {"400 to 700 nm": 20, "700 to 1350 nm": 5.9}, "mean_interband_ε2_from_800_to_2500_nm": 10}, "structure": {"origin_choice": 2, "cell": {"a": 6.415, "c": 5.037}, "sites": [["Sr", "2a", 0.75, 0.25, 0], ["Ir", "2c", 0.25, 0.25, 0.3167], ["Zn", "2c", 0.25, 0.25, 0.8278], ["Zn", "4e", 0, 0, 0.5]], "relaxed_in": "r²SCAN", "starting_structure": "a calculated one from the Open Quantum Materials Database"}, "ground_state": {"method": "r²SCAN", "program": "dft", "energy_above_hull_meV_per_atom": 0, "magnetic_order": "none"}, "notes_on_the_results": {"notes": ["The free electrons' plasma energy is 3.86 eV (4.1 across c and 3.4 along c). The plasmon is given for light polarised across c, where the crystal conducts best. That polarisation's ε₁ first rises through zero at 1.00 eV, but with an ε₂ of 7.8 that is too damped to count as a plasmon. The lowest zero that is sharp, or has little loss, is the plasmon at 12.44 eV.", "Up to 8 eV, the mean ε₂ of the transitions between bands has local peaks of 23 at 1.8 eV and 9.1 at 3.6 eV. For light polarised across c, the ε₂ of the transitions between bands is already over 1 at 0.3 eV, the lowest energy that is looked at, so no onset is given. A clear window, in which it stays under 1 just above the plasmon, is looked for only where the plasmon lies under 5 eV.", "At 633 nm, by axis, ε is −2.6 + 19i across c and 13 + 21i along c. Depending on the polarisation, it reflects 56% across c and 49% along c, a contrast of 7 points.", "Between 0.5 and 5 eV, a small sphere of it in water absorbs with its most prominent peak at 4.08 eV, where its cross-section for each volume is 68 μm² per μm³ and ε is −2.4 + 3.8i for the polarisation that absorbs most. The sphere's plasmon needs ε₁ near −3.5 and a small ε₂.", "From 2.72 eV to 3.80 eV, ε₁ is negative for one polarisation and positive for another, and that is the widest of several such stretches. But to count as hyperbolic it has to be larger in size than ε₂ in both, and no such range is 0.05 eV wide. Within that stretch it comes nearest at 3.32 eV, where ε is 3.4 + 7.1i across c and −3.8 + 7.4i along c."]}, "run_times": {"this_property": ["r²SCAN single point with independent-particle optics (10 atoms, 300 k-points, 80 empty bands): 32 min on 4 vCPUs (Intel Xeon)."]}}